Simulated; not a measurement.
{"formula": "TaMn2Pt", "space_group": "P4/mmm", "property": "magnetocrystalline anisotropy and orbital moments", "method": {"name": "r²SCAN with spin–orbit coupling, in the projected form, by second variation, summed by tetrahedra, without the spins' canting", "program": "dft", "known_error": "On 20 ferromagnetic metals in our tests, given their measured structures and orders, it had the measured easy direction for 16 and the anisotropy constant within a factor of two for 10, but another order can reverse its sign. r²SCAN has no unique form for spins that can tilt. On 60 random magnets with small cells, in the DFT code but with smearing, older PAW data and coarser k-meshes, the spin–orbit part in its multicollinear form, which we trust less, differed from the projected form's by a median of 21%, and had the other sign for 6."}, "notes": ["With so heavy an element, second variation can be a third off a self-consistent result.", "The anisotropy is for 0 K, and includes the dipolar energy. We haven't tested the orbital moments against measurements.", "The remaining notes are on the crystal's structure and ground state.", "The magnetic orders were compared without spin–orbit coupling, which is strong on Ta, and can change which is lowest.", "r²SCAN can give a metal moments that are too large, or that the real one lacks, and can choose the wrong order.", "r²SCAN's large moments on Mn made several metals' volumes over 5% too large in our tests."], "structure": {"cell": {"a": 4.058, "c": 3.565}, "sites": [["Ta", "1a", 0, 0, 0], ["Mn", "2e", 0, 0.5, 0.5], ["Pt", "1c", 0.5, 0.5, 0]], "relaxed_in": "r²SCAN", "starting_structure": "a calculated one from the Alexandria database"}, "values": {"anisotropy_constant_MJ_per_m3": -1.2, "anisotropy_energy_meV_per_magnetic_atom": -0.22, "easy_plane_at_right_angles_to": "c", "direction_is_clear_of_the_k_point_error": true, "field_that_turns_it_out_of_the_plane_T": 3.1, "spin_magnetisation_T": 0.98, "orbital_moments_μB": {"spins along c": {"Ta": -0.073, "Mn": 0.033, "Pt": 0.033}, "spins along a": {"Ta": -0.07, "Mn": 0.028, "Pt": 0.03}}}, "ground_state": {"method": "r²SCAN", "program": "dft", "energy_above_hull_meV_per_atom": 98, "magnetic_order": "ferrimagnetic"}, "notes_on_the_results": {"notes": ["Spin–orbit coupling is added to the collinear state by second variation. In r²SCAN the spin moments within atomic spheres are Ta −0.91, Mn 3.14, Pt 0.10 μB. The magnetic atoms are taken to be those of Mn.", "The spins lie in the plane at right angles to c. Along c they cost 0.220 meV per magnetic atom more, so K = −1.20 MJ/m³, to within about 0.32 from the k-points and how they are summed.", "In meV per magnetic atom, the energy along a less that along c is made of −0.239 from spin–orbit coupling in second variation with smearing, +0.067 from removing the smearing and −0.048 from the dipolar fields between the atoms (without a sample's shape). Half the change in each element's spin–orbit energy is Ta −0.043, Mn −0.120, Pt −0.502. That splits what two elements cause together equally between them, and would add up to the first part if second order were exact. Here the shares add up to −0.664, which is far from it, so they are at best a rough guide to which element causes the anisotropy.", "Orbital moments are means over a site's atoms, projected on orthogonalised (Löwdin) atomic orbitals, in second variation, and positive where parallel to the atom's spin.", "As a magnet it has no easy axis, and so no magnetic hardness.", "The dipolar part is summed over the spin density of the run without spin–orbit coupling. It leaves out each atom's field on itself, taking an atom to be all the points that lie nearest to it. With touching spheres as the atoms, it would be −0.049 meV per magnetic atom, in place of −0.048.", "In its projected form, r²SCAN sees the spin density only along the direction that is being tested, so a tilt of the spins away from that direction has no exchange field. Symmetry lets the spins cant when they lie along some of these directions. The projected form leaves out the energy of that canting, which can exceed the whole anisotropy, and reverse its sign.", "By the DFT code's own check, second variation's spin–orbit part may be off even in sign, through terms of higher order in the coupling or too coarse a k-mesh.", "The finest k-mesh has 18,522 points. The directions' energies are summed on it by tetrahedra, which have no smearing but converge more slowly with the k-mesh. The density, the spin and orbital moments and the elements' shares have a Gaussian smearing of 0.1 eV. The PAW data and the cutoff, of 627 eV, are the defaults of the DFT code."]}, "run_times": {"this_property": ["r²SCAN single point (4 atoms, 686 k-points, spin-polarised): 13 s on 4 vCPUs (Intel Xeon).", "NumPy and SciPy, dipolar sum over the spin density: 2 s on 4 vCPUs (Intel Xeon).", "r²SCAN single point with force-theorem magnetic anisotropy, continued from the converged state, 2 runs (4 atoms, 686 k-points, spin-polarised): 1.7 min (5,488-point k-mesh for the non-self-consistent bands) and 3.3 min (18,522-point k-mesh for the non-self-consistent bands) on 4 vCPUs (Intel Xeon).", "Together these used 21 vCPU-minutes."]}}